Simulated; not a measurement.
{"formula": "Na2BeB2O5", "space_group": "C2/c", "property": "point defect", "of": {"defect": "F on O's site", "site": ["O", "8f", 0.1697, 0.0888, 0.8722]}, "method": {"name": "HSE06 supercell at one k-point, with the atoms held where r²SCAN left them after a search in PBEsol, and corrected for its size", "program": "VASP 6.6.1, with our DFT code for the band gap and the permittivities, and pydefect 0.10.1 for the correction"}, "notes": ["Only the nearest neighbours are listed, so longer bonds may be left out.", "The remaining notes are on the crystal's structure and ground state.", "The gap in r²SCAN is typically 20 to 30% too narrow, by our tests."], "caution": "Some of these results are doubtful; see the notes after them.", "structure": {"cell": {"a": 5.782, "b": 8.143, "c": 8.868, "beta": 100.28}, "sites": [["Na", "8f", 0.0148, 0.1948, 0.0749], ["Be", "4e", 0, 0.7904, 0.25], ["B", "8f", 0.1652, 0.4928, 0.6768], ["O", "4e", 0, 0.4267, 0.25], ["O", "8f", 0.1559, 0.3277, 0.6588], ["O", "8f", 0.1697, 0.0888, 0.8722]], "relaxed_in": "r²SCAN", "starting_structure": "a measured one from the Crystallography Open Database"}, "values": {"host_band_gap_eV": 6.76, "stable_charges": [1, -1], "transition_levels": [{"charges": "+1/-1", "above_valence_band_eV": 4.99, "below_conduction_band_eV": 1.77}]}, "ground_state": {"method": "r²SCAN", "program": "our DFT code", "energy_above_hull_meV_per_atom": 0, "magnetic_order": "none"}, "notes_on_the_results": {"notes": ["Charges from +1 to −1 were calculated, in a supercell of 80 atoms whose images lie 9.7 Å apart. There, at one mean-value k-point, away from Γ, VASP relaxed 14 defect structures with PBEsol, and then, with r²SCAN, the best at each charge that the defect held. A relaxation stops, often at its first step in the second functional, once it is predicted to gain under 4 meV more in the first or 8 meV in the second, and that gain is counted. One that runs out of steps may have up to 50 meV left. The size correction (after Kumagai and Oba) uses a static permittivity of 4.6 to 6.1 by axis. Of three sites it is on the one that is lowest at a charge of +1, by 0.12 and 0.92 eV in PBEsol. Its other charges were started only there, and on another site its levels may differ.", "VASP then ran HSE06 on three of the defect's structures and on the perfect cell, with the atoms held. Those are the states that were stable in r²SCAN or might become so, and the hybrid hasn't tested any other charge. The valence-band top is the perfect cell's highest level, moved by r²SCAN's step from its k-point to the true top, and the gap of 6.8 eV is HSE06's by our DFT code.", "As the Fermi level rises through the gap, the defect's charge goes from +1 to −1. (+1/−1) lies 4.99 eV above the valence-band top and 1.77 eV below the conduction-band bottom. It takes more than one electron at once (negative U), and there the charge 0 lies 0.56 eV higher.", "Counting from the valence-band top, the study from r²SCAN's energies, in the same gap, has (+1/−1) at 4.95 eV.", "At a charge of +1, it has 1 B at 1.43 Å, where O had 1 B at 1.36 Å and 1 Be at 1.65 Å (of which 1 Be is now 2.16 Å away), and lies 0.3 Å off the site. At a charge of −1, it has 1 Be at 1.58 Å and 2 Na at 2.17 to 2.37 Å, where O had 1 B at 1.36 Å, 1 Be at 1.65 Å and 1 Na at 2.31 Å (of which 1 B is now 2.43 Å away), and lies 0.4 Å off the site, and one B atom has moved 1.2 Å away from the defect's site.", "HSE06 often makes so wide a gap too narrow, by a few tenths of an eV or, in the widest, by over 2 eV, so levels may lie further from one edge or both than is given, and one just inside the true gap may be missed."], "on_the_method": {"known_error": "Twenty donors' levels were 0.13 eV from measured ones on average, but the eight deeper than 0.1 eV were 0.3 off and the worst 1.2."}}, "run_times": {"this_property": ["Our DFT code, r²SCAN single point (20 atoms, 42 k-points): 16 s on 4 vCPUs (Intel Xeon).", "Our DFT code, HSE06 single point with band energies (20 atoms, 30 k-points, bands at 2 k-points): 78 s on 16 vCPUs (Intel Xeon).", "Our DFT code, r²SCAN single point with band energies (20 atoms, 108 k-points, bands at 4 k-points): 22 s on 4 vCPUs (Intel Xeon).", "Our DFT code, r²SCAN DFPT Γ-point phonons, permittivity and Born charges with their ground state (20 atoms, 42 k-points, further k-points of its own for the field's response): 41 s on 16 vCPUs (Intel Xeon).", "pydefect, finite-size charge corrections, 15 runs: 1 to 2 s each on 4 vCPUs (AMD EPYC), summing to 28 s.", "Its runs, timed or not, include those on the perfect crystal, and the semilocal search for the defect's structures."]}}